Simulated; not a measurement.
{"property": "XPS core-level shifts at a defect", "host": "monoclinic ZrO₂", "formula": "ZrO2", "space_group": "P2_1/c", "defect": "Cl on a site of O next to a vacancy of O", "symbol": "Cl_O–v_O(-1)", "charge": -1, "series": ["Core-level shifts of Cl in monoclinic ZrO₂", "Core-level shifts of the host's atoms around a guest on a site of O next to a vacancy of O in monoclinic ZrO₂"], "method": "Every value is calculated by DFT, and not measured, in the plane-wave PAW program VASP 6.6.1. The cell has 144 sites, on a lattice from r²SCAN in our DFT code, with one mean-value k-point, a cutoff of 410 eV and the PAW files Cl_GW, O and Zr_sv. The start is the lowest state of this charge in an earlier search of many sites, shapes and spins, in r²SCAN and HSE06. Its relaxation is in the meta-GGA r²SCAN, as a closed shell. That state's bonds, charges and core levels are used to choose at most three atoms, within 5.5 Å of the defect. On that structure, r²SCAN, the screened hybrid HSE06 and the GGA PBEsol give each one's binding energy as the difference of two total energies (ΔSCF), without and with a whole core hole. Its electron leaves the cell, the valence electrons relax, and the atoms and the other core electrons are held. The hole has no spin, and there is no spin–orbit coupling. Such an energy holds a constant of the PAW file, so only its shift is given, from a reference in the same supercell. Our own code aligns each cell with the perfect one by its far atoms' core levels, and takes out the potential of a charged defect's images, as Kumagai and Oba's point charges (Phys. Rev. B 89, 195205) in the crystal's calculated static permittivity. Bader charges are from critic2, with the smooth valence density summed in the whole density's basins, so they can differ from all-electron ones. The warm-ups start from neutral atoms' density, which in a charged cell draws a harmless warning from VASP's mixer (BRMIX).", "definitions": "A positive shift is to a higher binding energy. It's that between two peaks of one sample, with one Fermi level, in the limit of few defects. A defect that moves the Fermi level also moves all the peaks together, which isn't counted. A charged defect's own potential is counted, with no screening by free carriers or by a nearby defect of the other sign. The initial-state part is from the Kohn–Sham core level in the ground state, and the screening part is the rest, which is negative where the electrons screen the hole better than at the reference. The final state is the one that an SCF with a closed shell reached, and there are no satellites, widths or intensities. Few atoms lie beside a dilute defect, so a shift doesn't show that its peak could be seen. A small v is a vacancy.", "lab_check": "This method missed its lab check, whose mark was a mean miss of 25%. On 36 shifts of a host's atom with one or two known bonds changed, r²SCAN's mean miss was 0.63 eV, or 56% of the measured shifts' mean size (59% in HSE06 and 52% in PBEsol). Of the 34 that were measured at 0.3 eV or more, it gave 33 the right sign and 1 almost no shift, but it gave the smaller shift of Si–H in silicon the wrong sign. All are lines of O, C, Si, Ge or As, so no metal's line was checked, and none was measured at a lone defect in a bulk crystal. They are of the same bond at a surface, at an interface or in a film, where its strain, screening and charge differ. Our shift was too large in 13 of the 14 where our defect was charged (mostly O–H), and too small in 15 of the 22 where it was neutral. On 6 shifts between two forms of a guest, mostly in heavily doped or implanted samples, r²SCAN's mean miss was 2.55 eV (89%), with every sign right. Most of that miss is from two shifts in SiO₂ between forms of opposite charge, which it made about 2.5 times too large.", "known_error": "In our tests in r²SCAN, a cell about twice as large moved 35 shifts at 16 charged defects by a mean 0.02 eV (1.5% of their mean size) and at most 0.08, and 12 shifts at 6 neutral ones by a mean 0.04 eV (6%) and at most 0.15, at a deep defect in silicon. A cutoff of 600 eV with harder PAW files for the light elements moved 20 shifts by a mean 0.01 eV (0.7%). Like atoms' core levels in the perfect cells differ by up to 0.04 eV, and mostly by under 0.01, so a shift of under 0.1 eV means little. Searching 61 defects again, with three times the random moves, found a lower state at 7 of their 183 stable charges (4%).", "notes": ["A list of an atom's neighbours stops at twelve or fourteen, and may skip mere contacts, so more atoms can lie within its range of lengths."], "lines": [{"line": "Cl 2p", "atom": "Cl1", "which": "the defect's own Cl", "neighbours_in_r²SCAN": "5 Zr at 2.43 to 3.30 Å and 8 O at 2.71 to 3.08 Å", "Bader_charge_in_r²SCAN_e": -0.77, "against": "the line of Cl_O(+1) in the same crystal", "shift_eV": {"r²SCAN": -0.56, "HSE06": -0.65, "PBEsol": -0.5}, "agreement_between_methods": "The three methods agree on the sign. They span 0.15 eV, or 26% of their mean size.", "parts_in_r²SCAN_eV": {"initial_state": -0.33, "screening": -0.23}, "alignment_and_images_included_in_r²SCAN_eV": -0.32, "reference_sites_in_r²SCAN": [{"neighbours": "5 Zr at 2.43 to 3.29 Å and 9 O at 2.64 to 3.04 Å", "Bader_charge_e": -0.68}]}, {"line": "Zr 3d", "atom": "Zr3", "which": "the Zr whose bonds the defect changes most, or one of several such, which is on or near a site of its own, 2.1 Å from the nearest part of the defect", "neighbours_in_r²SCAN": "5 O at 2.13 to 2.34 Å and 1 Cl at 2.43 Å", "Bader_charge_in_r²SCAN_e": 1.85, "against": "the line of Zr in the perfect crystal", "note": "With the hole the far atoms feel only part of the charge that they do of a hole in the perfect crystal (64% in r²SCAN and 59% in PBEsol). So some charge may have fallen towards that hole, or another final state may lie close by, and this shift is less sure.", "shift_eV": {"r²SCAN": -2.85, "HSE06": -3.29, "PBEsol": -2.43}, "agreement_between_methods": "The three methods agree on the sign. They span 0.86 eV, or 30% of their mean size.", "parts_in_r²SCAN_eV": {"initial_state": -1.53, "screening": -1.32}, "alignment_and_images_included_in_r²SCAN_eV": -0.1, "reference_sites_in_r²SCAN": [{"neighbours": "7 O at 2.05 to 2.27 Å", "Bader_charge_e": 2.66}]}, {"line": "O 1s", "atom": "O15", "which": "of the O at and around the defect, the one with the largest initial-state shift, which is on or near a site of its own, 3.0 Å from the nearest part of the defect", "neighbours_in_r²SCAN": "4 Zr at 2.16 to 2.30 Å", "Bader_charge_in_r²SCAN_e": -1.36, "against": "the line of O on the same kind of site in the perfect crystal", "shift_eV": {"r²SCAN": -0.43, "HSE06": -0.48, "PBEsol": -0.38}, "shift_from_the_mean_line_of_all_its_sites_eV": {"r²SCAN": -0.2, "HSE06": -0.23, "PBEsol": -0.16}, "agreement_between_methods": "The three methods agree on the sign. They span 0.10 eV, or 23% of their mean size.", "parts_in_r²SCAN_eV": {"initial_state": -0.29, "screening": -0.14}, "alignment_and_images_included_in_r²SCAN_eV": -0.09, "reference_sites_in_r²SCAN": [{"is_this_atom's": true, "share": 0.5, "neighbours": "4 Zr at 2.15 to 2.27 Å", "Bader_charge_e": -1.36, "shift_from_the_mean_eV": 0.22}, {"share": 0.5, "neighbours": "3 Zr at 2.05 to 2.16 Å", "Bader_charge_e": -1.3, "shift_from_the_mean_eV": -0.22}]}], "structure_in_r²SCAN": {"shape": "One Cl lies 0.78 Å from a 3-fold site of O, with 4 Zr at 2.43 to 3.08 Å and 8 O at 2.71 to 3.08 Å. A 3-fold site of O is empty, 2.31 Å from the Cl. The empty site of O is of kind 2 of 2, which has 3 Zr at 2.05 to 2.16 Å in the perfect crystal. The site of O that holds Cl is of kind 2 of 2, which has 3 Zr at 2.05 to 2.16 Å in the perfect crystal.", "largest_force_eV_per_Å": 0.02, "triplet_above_the_closed_shell_at_this_structure_and_k_point_eV": 0.31, "nearest_and_most_shifted_atoms": {"columns": "atom, x, y and z (Å from the defect's middle), Bader charge (e), and initial-state shift (eV; Cl 2p, O 1s and Zr 3d) from its own site in the perfect crystal, or for one of the defect's own atoms from its reference", "rows": ["Cl1 0.366 1.082 0.190 -0.77 -0.33", "Zr2 1.332 -2.185 0.102 +2.32 -0.31", "Zr3 -1.854 0.157 0.541 +1.85 -1.53", "Zr4 -1.135 -1.730 -2.100 +2.15 -0.67", "Zr5 1.513 3.258 0.006 +2.58 -0.01", "O6 0.605 -2.767 -1.794 -1.32 +0.01", "O7 -2.804 -0.672 -1.192 -1.38 +0.05", "Zr8 0.940 0.795 2.783 +2.60 +0.11", "O9 -0.815 -0.262 2.353 -1.34 +0.09", "O10 0.755 2.612 -2.016 -1.30 -0.23", "O11 2.403 2.033 1.719 -1.37 +0.07", "O12 0.040 -0.154 -2.756 -1.31 -0.08", "O13 2.034 -0.727 1.542 -1.36 -0.07", "O14 0.180 -3.708 0.804 -1.31 -0.07", "O15 -2.257 1.885 -0.928 -1.36 -0.29", "O16 2.465 -0.595 -1.112 -1.36 -0.16", "Zr17 -3.719 -2.187 0.116 +2.42 -1.00", "Zr18 -3.344 0.887 -2.539 +2.63 -0.33", "O19 -5.524 -1.075 -0.179 -1.30 -0.28", "Zr20 -4.219 0.883 2.752 +2.60 -0.49"]}, "references": {"Cl_O(+1)": "One Cl lies 0.68 Å from a 3-fold site of O, with 3 Zr at 2.43 to 2.63 Å and 9 O at 2.64 to 3.04 Å. The site of O that holds Cl is of kind 2 of 2, which has 3 Zr at 2.05 to 2.16 Å in the perfect crystal."}, "primitive_cell_Å": ["5.1534 0.0000 -0.0098", "0.0000 5.2249 0.0000", "-0.8617 0.0000 5.2606"], "supercell_matrix": [[-1, -2, -1], [1, -2, 1], [-2, 1, 1]], "nearest_image_Å": 12.5}, "run_times": ["r²SCAN relaxation in VASP, with core levels and a triplet's single point, 2 runs (143 to 144 atoms): 2,470 to 2,804 s each on 16 vCPUs (AMD EPYC, Intel Xeon).", "r²SCAN relaxation of the perfect cell in VASP, with core levels and Bader charges (144 atoms): 405 s on 16 vCPUs (AMD EPYC).", "r²SCAN single point in VASP, and its Bader charges in critic2, 3 runs (143 to 144 atoms): 312 to 394 s each on 16 vCPUs (AMD EPYC).", "r²SCAN single points without a core hole and with each, in VASP, from a semilocal warm-up, 4 runs (143 to 144 atoms): 319 to 825 s each on 16 vCPUs (AMD EPYC, Intel Xeon).", "HSE06 single point without a core hole, in VASP, from a semilocal warm-up, 3 runs (143 to 144 atoms): 642 to 1,351 s each on 16 vCPUs (AMD EPYC, Intel Xeon).", "HSE06 single point with a core hole, in VASP, from a semilocal warm-up, 7 runs (143 to 144 atoms): 918 to 1,559 s each on 16 vCPUs (AMD EPYC, Intel Xeon).", "PBEsol single points without a core hole and with each, in VASP, from a semilocal warm-up, 4 runs (143 to 144 atoms): 167 to 732 s each on 16 vCPUs (AMD EPYC).", "PBEsol single point without a core hole, in VASP, from a semilocal warm-up (144 atoms): 140 s on 16 vCPUs (AMD EPYC)."]}